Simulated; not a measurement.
{"formula": "MgZn3Se4", "space_group": "I-42m", "property": "effective masses", "method": {"name": "r²SCAN without spin–orbit coupling or phonons, as the bare bands' conductivity masses, averaged over each edge's carriers at 300 K", "program": "The DFT code and BoltzTraP2 26.3.1", "known_error": "In our tests against HSE06 with spin–orbit coupling, r²SCAN's mean masses were 8% off for the electrons of 12 semiconductors and 13% off for the holes of nine, which were mostly too light."}, "notes": ["A carrier's mass is the harmonic mean over directions.", "The distance to the next band is the least at one k-point, among the states within 0.1 eV of the edge.", "Spin–orbit coupling splits a degenerate valence top, and can make the holes' density-of-states mass lighter.", "The remaining notes are on the crystal's structure and ground state.", "The gap in r²SCAN is typically 20 to 30% too narrow, by our tests."], "structure": {"cell": {"a": 5.739, "c": 11.465}, "sites": [["Mg", "2a", 0, 0, 0], ["Zn", "2b", 0, 0, 0.5], ["Zn", "4d", 0, 0.5, 0.25], ["Se", "8i", 0.2422, 0.2422, 0.3718]], "relaxed_in": "r²SCAN", "starting_structure": "a calculated one from the Alexandria database"}, "values": {"electron_mass_mₑ": 0.16, "electron_masses_by_direction_mₑ": {"in the ab plane": 0.16, "along c": 0.16}, "electron_density_of_states_mass_mₑ": 0.15, "effective_density_of_conduction_states_at_300_K_per_cm3": 1.5e+18, "conduction_bottom_at": "Γ", "distance_to_the_next_conduction_band_eV": 1.19, "hole_mass_mₑ": 0.8, "hole_masses_by_direction_mₑ": {"in the ab plane": 0.8, "along c": 0.8}, "hole_density_of_states_mass_mₑ": 2.4, "effective_density_of_valence_states_at_300_K_per_cm3": 9.1e+19, "valence_top_at": "Γ", "distance_to_the_next_valence_band_eV": 0.0}, "ground_state": {"method": "r²SCAN", "program": "dft", "energy_above_hull_meV_per_atom": 11, "magnetic_order": "none"}, "notes_on_the_results": {"notes": ["Three bands meet at the valence top."]}, "run_times": {"this_property": ["r²SCAN single point with band energies, 3 runs (8 atoms, 75 k-points): from 8 s (bands at 1 k-point) to 22 s (bands at 122 k-points) on 4 vCPUs, summing to 41 s.", "r²SCAN single point with band energies, 4 runs (8 atoms, 75 k-points): from 11 s (bands at 254 k-points) to 35 s (bands at 320 k-points) on 16 vCPUs (AMD EPYC), summing to 1.8 min.", "BoltzTraP2, band interpolation and Boltzmann transport (8 atoms, 4 bands, 634 irreducible k-points): 10 s on 4 vCPUs (AMD EPYC).", "Together these used 31 vCPU-minutes."]}}